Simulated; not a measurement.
{"formula": "Pu3ICl7", "space_group": "P3m1", "property": "Bader charges", "method": {"name": "r²SCAN+rVV10, with Bader's analysis of the density", "program": "our DFT code", "known_error": "In our tests on over 100 crystals, our DFT code's and VASP's mean charges of an element differed by 0.01 e in the median, and by about 0.3 e at most, in perchlorates, where our DFT code's match a calculation with all the electrons."}, "notes": ["A Bader charge is not an oxidation state: in a salt it's usually smaller, and in an alloy it also counts how the atoms share the space.", "Our own script averages the atoms' charges, and gives any maximum of the density on a bond between two like atoms of a non-metal or metalloid to those atoms.", "The values leave out spin–orbit coupling.", "The remaining notes are on the crystal's structure and ground state.", "A partly filled 5f shell has several states in r²SCAN, and a calculation can end in one that is up to 0.1 eV per atom above the lowest, with another gap and another ranking of the magnetic orders. In our tests, r²SCAN's volumes for metals with moments on plutonium ran from 6% too small to 10% too large. In our tests, r²SCAN put plutonium's dihalides, Pu₂Cl₅ and Pu₂Br₅ 50 to 150 meV per atom below mixtures of the metal and the trihalide. That is doubtful, since a study of the phase diagram of Pu and PuCl₃ found no lower chloride (Los Alamos report LADC-5728).", "The ground state's moments on plutonium are the spins alone, without the orbital moments that spin–orbit coupling brings. The real moments on plutonium, and their order, may be quite different, and in many such metals they vanish.", "Without a U, r²SCAN+rVV10 can turn an insulating oxide or halide with moments into a metal.", "r²SCAN+rVV10 can give a metal moments that are too large, or that the real one lacks, and can choose the wrong order."], "caution": "Some of these results are doubtful; see the notes after them.", "structure": {"cell": {"a": 8.501, "c": 6.203}, "sites": [["Pu", "3d", 0.1697, 0.8303, 0], ["I", "1a", 0, 0, 0.3151], ["Cl", "1b", "1/3", "2/3", 0.7573], ["Cl", "3d", 0.4837, 0.5163, 0.2364], ["Cl", "3d", 0.8423, 0.1577, 0.7886]], "relaxed_in": "r²SCAN+rVV10", "starting_structure": "a calculated one from the Alexandria database"}, "values": {"mean_charges_e": null}, "ground_state": {"method": "r²SCAN+rVV10", "program": "our DFT code", "energy_above_hull_meV_per_atom": 127, "magnetic_order": "ferromagnetic", "kind_of_order_is_decided_in_this_method": false}, "notes_on_the_results": {"notes": ["A run for this analysis departs from the ground state's: a moment differs by 9.91 μB. So one of the two isn't converged, or they are in different states. For that reason its figures, which follow, don't count as the crystal's values.", "Bader charges, in e, as each element's mean: Pu +1.86, I −0.60 and Cl −0.71.", "The atoms' regions have mean volumes, in Å³, of: Pu 21.9, I 47.5 and Cl 35.3. They leave out 7% of the cell, where the density is under 0.001 electrons per bohr³.", "The remaining notes are on the crystal's structure and ground state.", "The magnetic order is undecided, since an order that lay near or below parallel spins in rougher runs has no final run on this structure.", "A distortion to a lower symmetry strains the crystal by up to 2.0% and shifts atoms by up to 0.05 Å, which is averaged out in the structure that is given.", "The ground state's Fermi level lies about 0.1 eV above a gap of about 0.5 eV, with 1 electron between them for every 11 atoms. DFT can miss strong correlation in the 5f bands of plutonium, so the real states at the Fermi level may be quite different."]}, "run_times": {"this_property": ["Our DFT code, r²SCAN+rVV10 single point with Bader charges, with its SCF unconverged (22 atoms, 126 k-points, spin-polarised): 39 min on 16 vCPUs (Intel Xeon).", "Our DFT code, r²SCAN+rVV10 single point with Bader charges (22 atoms, 126 k-points, spin-polarised): 66 min on 32 vCPUs (Intel Xeon).", "Together these used 45 vCPU-hours."]}}